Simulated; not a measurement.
{"formula": "SrLaGaO4", "space_group": "I4mm", "property": "lattice thermal conductivity", "of": {"temperature_K": 600}, "method": {"name": "the phonons' Boltzmann equation with three-phonon, four-phonon and isotope scattering, and wave-like tunnelling between branches, on forces from r²SCAN", "program": "The DFT code, phono3py 4.13 and FourPhonon 1.3, with our own scripts for the force constants", "known_error": "In our tests near 300 K, some in PBEsol, crystals that were too anharmonic for this method or had imaginary modes came out at 0.3 to 4 times the measured value."}, "notes": ["The crystal is taken as perfectly ordered, and any mixing of its elements on one kind of site, as in a solid solution, would usually lower the conductivity, and greatly if their masses differ widely.", "An element's sites are numbered in the order in which the structure lists them.", "Wavevectors q are in the reciprocal axes of the conventional cell.", "The remaining notes are on the crystal's structure and ground state.", "The gap in r²SCAN is typically 20 to 30% too narrow, by our tests."], "caution": "Some of these results are doubtful; see the notes after them.", "values": {"conductivity_W_per_m_K": null}, "structure": {"cell": {"a": 3.849, "c": 12.575}, "sites": [["Sr", "2a", 0, 0, 0], ["La", "2a", 0, 0, 0.2836], ["Ga", "2a", 0, 0, 0.6353], ["O", "2a", 0, 0, 0.4739], ["O", "2a", 0, 0, 0.8068], ["O", "4b", 0, 0.5, 0.147]], "relaxed_in": "r²SCAN", "starting_structure": "a calculated one from the Materials Project"}, "ground_state": {"method": "r²SCAN", "program": "dft", "energy_above_hull_meV_per_atom": 0, "magnetic_order": "none"}, "notes_on_the_results": {"notes": ["The conductivity isn't settled, since at 600 K the calculated widths of its phonons are on average 12.5% of their frequencies, and we trust this perturbation theory only up to 8%. Without four-phonon scattering, whose calculated rates are unsure once they are so high, the mean width would be 7.9%. The fitted force constants give no imaginary phonon.", "The solution itself came to 2.18 W/(m K), as a mean over directions. That and the figures below may be far off, and count as no values. In our tests, crystals that were too anharmonic mostly came out at 0.4 to 0.9 times their measured conductivities, but CuI at 4 times. The force constants were fitted to the forces in 148 randomly displaced supercells, with Born charges found by perturbation theory with r²SCAN.", "By direction, the solution came to 2.18 W/(m K) in the plane of a and b, and 2.19 along c.", "The heat capacity is 2.96 MJ/(m³ K). In displacements as large as classical thermal motion's, the cubic forces are 18% of the harmonic ones. The strongest bonds set that figure, which says little of a loosely held atom. Over all the modes, most of which carry little heat, the phonons' widths are on average 12.5% of their frequencies, and would be 7.9% without four-phonon scattering. Four-phonon collisions make 26% of the scattering of those that carry the heat.", "Half of the heat is carried by phonons below 57 cm⁻¹, and nine tenths below 451, in a spectrum that reaches 753. Half is carried by free paths of over 11 nm, in modes that hold 0.36% of the heat capacity. Half is carried by phonons that are faster than 3.5 km/s, and half by those that live longer than 3.0 ps. These medians follow whichever modes still carry the heat, so more scattering can raise them.", "By frequency, in steps of 100 cm⁻¹ from zero, the shares of the heat are 63, 10, 8, 6, 4 and 4%, with 4% above 600. By branch, counted from the lowest at each wavevector, the first 6 carry 19, 20, 25, 2, 4 and 1%, and the other 15 together 30%.", "These are the 8 modes with the largest shares of the heat on this mesh of 1,690 wavevectors, each with its number of equivalent wavevectors, its frequency, speed and lifetime, and their joint share: branch 3 at q = (1/13, 0, 1/5), ×8, 55 cm⁻¹, 6.3 km/s, 7.7 ps, 6.7%; branch 3 at q = (1/13, 0, 0), ×4, 41 cm⁻¹, 6.0 km/s, 12 ps, 6.0%; branch 1 at q = (1/13, 0, 0), ×4, 24 cm⁻¹, 3.6 km/s, 31 ps, 5.7%; branch 2 at q = (0, 0, 1/5), ×2, 19 cm⁻¹, 3.6 km/s, 63 ps, 4.0%; branch 1 at q = (0, 0, 1/5), ×2, 19 cm⁻¹, 3.6 km/s, 63 ps, 4.0%; branch 2 at q = (1/13, 0, 0), ×4, 24 cm⁻¹, 3.5 km/s, 16 ps, 2.6%; branch 3 at q = (1/13, 1/13, 1/5), ×8, 68 cm⁻¹, 5.9 km/s, 3.6 ps, 2.4%; branch 3 at q = (0, 0, 1/5), ×2, 34 cm⁻¹, 6.4 km/s, 12 ps, 2.3%. The modes nearest Γ also stand for the longer waves that the mesh misses, so their shares, and those of the lowest frequencies, depend on the mesh. The four-phonon rates are sampled at random, so the lifetime and share of a mode that is scattered mostly that way can be far off.", "It would be 32% higher without four-phonon scattering, the same with one isotope of each element, and the same by relaxation times, which treat every collision as resisting the flow. Tunnelling between modes gives 29% of it, or 0.63 W/(m K), which is left out of the shares of the heat above. Our own correction for the longest sound waves, which phono3py's mesh samples poorly, gives 11% of the conductivity. In grains of 100 nm, whose walls scatter every phonon, it is 1.83 W/(m K), or 84% as much. Of the heat in those grains, tunnelling aside, half is carried below 89 cm⁻¹ and nine tenths below 511, and the lowest three branches carry 53%. With the bulk crystal's tunnelling, the conductivity within such a grain is 1.87 W/(m K) along a, 1.87 along b and 1.73 along c. Tunnelling isn't calculated again for the mean values without four-phonon scattering, with one isotope of each element and in grains, but is held at 0.63 W/(m K).", "By the fitted force constants, the lowest optical mode at Γ is 100 cm⁻¹, moving the atoms mostly perpendicular to c, with 56% of its kinetic energy on La, 27% on Sr and 13% on O (11% on O2); and the lowest mode of the waves that double the cell, at q = (1/2, 1/2, 0), is 36 cm⁻¹, moving the atoms mostly perpendicular to c, with 57% of its kinetic energy on O (34% on O2 and 15% on O3) and 42% on La. Under 40 cm⁻¹ the fit can be off by tens of cm⁻¹, and can hide a weak instability.", "At 600 K its phonons are strongly damped. Heat then also shifts their frequencies, which is left out, and can change the value by a third or more.", "A separate calculation of its harmonic spectrum, by frozen waves, found no imaginary mode at its own wavevectors."]}, "run_times": {"this_property": ["Drawing of randomly displaced supercells: 2 s on 4 vCPUs (AMD EPYC).", "r²SCAN single point, 152 runs: from 6 s (21 atoms, 12 k-points) to 25 s (35 atoms, 12 k-points) on 4 vCPUs (AMD EPYC), summing to 36 min.", "r²SCAN DFPT permittivity and Born charges with their ground state (7 atoms, 100 k-points, further k-points of its own for the field's response): 19 s on 4 vCPUs (AMD EPYC).", "phono3py and FourPhonon, phonon Boltzmann transport with three-phonon scattering and randomly sampled four-phonon processes, after a fit of force constants to given forces (7 atoms, 1,690 three-phonon q-points): 5.5 min on 16 vCPUs (AMD EPYC).", "Together these used 3.9 vCPU-hours."]}}